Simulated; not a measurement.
{"formula": "Sc4Co7Ge6", "space_group": "Im-3m", "property": "surface energy and work function", "of": {"face": "(1 1 0)", "terminations": ["half a plane of Co, with 2 Ge at 0.36 Å beneath it as cut", "half a plane of Co, with Sc2CoGe2 at 1.38 Å beneath it as cut"]}, "method": {"name": "r²SCAN on a slab", "program": "dft", "known_error": "In our r²SCAN tests on four faces of Fe and Ni, work functions were 0.25 to 1.0 eV too low, and Fe's mean surface energy matched measurement; other magnets' are untested."}, "notes": ["Those differ slightly, which adds to the error of any difference between the runs, and can by itself fail a check.", "The surface stress is rough: in our test on one face of a metal, it went from 0.8 to 1.9 N/m with the mesh and the thickness.", "The moments are sizes, for each element's outermost atoms, however deep those lie. Each is within a sphere whose radius is about 0.4 of its atom's shortest bond, so a change in that bond at the face changes the value by that alone.", "The cut leaves half of one plane on each side, and a face that ends in a whole plane can have very different values.", "The cut breaks 13.9 Co–Ge (2.42 to 2.46 Å), 13.9 Sc–Co (2.76 Å), 13.9 Sc–Ge (2.80 to 2.81 Å) and 7.0 Co–Co (2.76 Å) bonds per nm², for the two new faces together.", "The slab's two sides differ, so its energy and stress are their means, and any pair of numbers is in the order of the terminations.", "The slab is bare and stoichiometric. A learned potential (PET-OMat) chose its cut and starting positions, from which r²SCAN relaxed it, with its middle held. A reconstruction may have been missed, and no other thickness was tried.", "The remaining notes are on the crystal's structure and ground state.", "r²SCAN can give a metal moments that are too large, or that the real one lacks, and can choose the wrong order."], "caution": "Some of these results are doubtful; see the notes after them.", "structure": {"cell": {"a": 7.806}, "sites": [["Sc", "8c", 0.25, 0.25, 0.25], ["Co", "2a", 0, 0, 0], ["Co", "12d", 0.25, 0, 0.5], ["Ge", "12e", 0.3155, 0, 0]], "relaxed_in": "r²SCAN", "starting_structure": "a calculated one from the Materials Project", "slab": {"atoms": 68, "thickness_A": 11.0, "surface_cell": {"a": 7.82, "b": 11.03, "gamma": 90.0}}}, "values": {"mean_surface_energy_J_per_m2": 1.94, "work_function_eV": [4.44, 3.95], "mean_tensile_surface_stress_averaged_over_directions_N_per_m": 0.4, "outer_atoms_move_out_from_slab_middle_A": [{"Co": -0.12}, {"Co": -0.24}], "moment_within_spheres_of_topmost_atoms_μB": [{"Co": 1.61}, {"Co": 1.69}], "their_moment_within_spheres_in_the_crystal_μB": [{"Co": 0.82}, {"Co": 0.82}]}, "ground_state": {"method": "r²SCAN", "program": "dft", "energy_above_hull_meV_per_atom": 0, "magnetic_order": "antiferromagnetic"}, "notes_on_the_results": {"notes": ["The slab was started in the crystal's magnetic order, and no other was tried, but the spins of some Co atoms near a face turned over.", "Another cut of this face gives 1.86 J/m², as the mean of its two sides.", "The remaining notes are on the crystal's structure and ground state.", "A non-collinear magnetic order, of which none was calculated, is likely to be lower.", "In its magnetic order, a distortion strains the crystal by up to 0.2%, which is averaged out in the structure that is given."]}, "run_times": {"this_property": ["The learned potential PET-OMat, first guess at the structure, which DFT may not use (34 atoms): 13 s on 4 vCPUs (AMD EPYC).", "The learned potential PET-OMat, screening and relaxations of candidate slabs, 2 runs (at most 96 atoms): 50 s (2 faces) and 50 s (1 face) on 16 vCPUs (AMD EPYC).", "r²SCAN relaxation in a fixed cell (68 atoms, 20 k-points, spin-polarised, cell with vacuum, 4 steps): 2.8 min on one H100 GPU.", "r²SCAN relaxation in a fixed cell (68 atoms, 25 k-points, spin-polarised, cell with vacuum, 5 steps): 2.6 h on 32 vCPUs (AMD EPYC).", "r²SCAN single point, 2 runs (spin-polarised): 2.4 min (34 atoms, 441 k-points) and 11 min (68 atoms, 35 k-points, cell with vacuum) on 16 vCPUs (Intel Xeon).", "r²SCAN single point (34 atoms, 420 k-points, spin-polarised): 9 s on one H100 GPU.", "r²SCAN relaxation in a fixed cell, 2 runs (68 atoms, spin-polarised, cell with vacuum): 12 min (25 k-points, 7 steps) and 30 min (20 k-points, 11 steps) on 16 vCPUs (AMD EPYC).", "r²SCAN single point, 2 runs (68 atoms, spin-polarised, cell with vacuum): 11 min (49 k-points) and 14 min (35 k-points) on 16 vCPUs (AMD EPYC).", "r²SCAN relaxation in a fixed cell, with its SCF unconverged (68 atoms, 25 k-points, spin-polarised, cell with vacuum): 54 min on 16 vCPUs (AMD EPYC).", "r²SCAN single point (68 atoms, 49 k-points, spin-polarised, cell with vacuum): 1.9 min on one H100 GPU.", "Together these used 119 vCPU-hours and 4.9 min of an H100.", "These runs were for 4 cuts of its faces together."]}}